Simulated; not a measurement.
{"formula": "NaPTeO5", "space_group": "P-1", "property": "electric field gradients and quadrupole couplings", "method": {"name": "r²SCAN", "program": "dft", "known_error": "In our tests on 74 crystals, 83 quadrupole couplings of various elements lay typically 10% from the measured ones, and within 25% four times in five, though small ones can be far off."}, "notes": ["The gradients are for atoms at rest. Vzz is the tensor's principal value of largest size. A coupling is the size of eQVzz/h, for the isotope's tabulated quadrupole moment Q (Stone, IAEA, INDC(NDS)-0833, 2021). A site's number counts its element's sites in the structure's order.", "Spin–orbit coupling is left out, which can move the gradients at and beside Te. In our tests it moved some heavy elements' by next to nothing, and Bi's in Bi₂Se₃ by over half.", "The remaining notes are on the crystal's structure and ground state.", "The gap in r²SCAN is typically 20 to 30% too narrow, by our tests."], "structure": {"cell": {"a": 5.637, "b": 6.529, "c": 6.834, "alpha": 103.14, "beta": 106.66, "gamma": 109.38}, "sites": [["Na", "2i", 0.1738, 0.3567, 0.1219], ["P", "2i", 0.1777, 0.3633, 0.6748], ["Te", "2i", 0.3804, 0.9443, 0.7448], ["O", "2i", 0.0396, 0.6419, 0.2397], ["O", "2i", 0.0508, 0.2121, 0.4253], ["O", "2i", 0.2612, 0.9326, 0.9795], ["O", "2i", 0.3739, 0.6099, 0.7012], ["O", "2i", 0.3769, 0.2755, 0.8015]], "relaxed_in": "r²SCAN", "starting_structure": "a calculated one from the Open Quantum Materials Database"}, "values": {"sites": {"Na": {"Vzz_1e21_V_per_m2": -0.77, "asymmetry": 0.45, "Vzz_axis": "towards a neighbouring O", "isotope": "23Na", "quadrupole_coupling_size_MHz": 1.94, "highest_NQR_line_MHz": 1.0}, "P": {"Vzz_1e21_V_per_m2": -3.53, "asymmetry": 0.12}, "Te": {"Vzz_1e21_V_per_m2": -55.9, "asymmetry": 0.24}, "O1": {"Vzz_1e21_V_per_m2": 7.55, "asymmetry": 0.05, "isotope": "17O", "quadrupole_coupling_size_MHz": 4.68, "highest_NQR_line_MHz": 1.4}, "O2": {"Vzz_1e21_V_per_m2": 9.69, "asymmetry": 0.65, "isotope": "17O", "quadrupole_coupling_size_MHz": 6.0, "highest_NQR_line_MHz": 1.68}, "O3": {"Vzz_1e21_V_per_m2": 12.1, "asymmetry": 0.53, "isotope": "17O", "quadrupole_coupling_size_MHz": 7.49, "highest_NQR_line_MHz": 2.14}, "O4": {"Vzz_1e21_V_per_m2": 11.0, "asymmetry": 0.44, "isotope": "17O", "quadrupole_coupling_size_MHz": 6.81, "highest_NQR_line_MHz": 1.97}, "O5": {"Vzz_1e21_V_per_m2": 10.6, "asymmetry": 0.44, "isotope": "17O", "quadrupole_coupling_size_MHz": 6.55, "highest_NQR_line_MHz": 1.9}}}, "ground_state": {"method": "r²SCAN", "program": "dft", "energy_above_hull_meV_per_atom": 0, "magnetic_order": "none"}, "run_times": {"this_property": ["r²SCAN single point with electric field gradients (16 atoms, 210 k-points): 8 s on 16 vCPUs (AMD EPYC)."]}}